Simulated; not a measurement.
{"formula": "K2Y4Cu4Se9", "space_group": "C2/m", "property": "surface energy and band edges", "of": {"face": "(1 0 0)", "termination": "half a plane of Se, with K at 0.43 Å beneath it as cut"}, "method": {"name": "r²SCAN on a slab, with HSE06 for the band edges that are marked so", "program": "dft", "known_error": "In our tests on ten faces, ionisation energies were on average 0.4 eV off in HSE06 and 0.8 in r²SCAN, and up to 1.1 and 1.7 too low (MgO), and seven faces' affinities 0.3 and 0.4 eV off on average, and up to 0.9 and 1.2; the surface energy is untested."}, "notes": ["The cut leaves half of one plane on each side, and a face that ends in a whole plane can have very different values.", "The cut breaks 10.4 K–Se (3.27 to 4.00 Å), 3.0 Cu–Se (2.56 Å) and 3.0 Y–Se (2.93 Å) bonds per nm², besides 1.5 Cu–Cu (2.56 Å) contacts, for the two new faces together.", "The slab is bare and stoichiometric. A learned potential (PET-OMat) chose its cut and starting positions, from which r²SCAN relaxed it, with its middle held. A reconstruction may have been missed.", "The remaining notes are on the crystal's structure and ground state.", "r²SCAN puts Cu's and Ag's filled d levels too high, so such a compound's gap is typically 0.6 to 1.1 eV too narrow, and can close."], "values": {"surface_energy_J_per_m2": 0.44, "ionisation_energy_eV": 4.21, "electron_affinity_eV": 3.26, "ionisation_energy_hse06_eV": 4.71, "electron_affinity_hse06_eV": 3.12, "gap_at_face_eV": 0.95, "tensile_surface_stress_averaged_over_directions_N_per_m": -0.1, "outer_atoms_move_out_from_slab_middle_A": {"Se": -0.33}}, "structure": {"cell": {"a": 14.247, "b": 4.1, "c": 16.479, "beta": 109.28}, "sites": [["K", "4i", 0.0321, 0, 0.7679], ["Y", "4i", 0.2333, 0, 0.6041], ["Y", "4i", 0.3449, 0, 0.9445], ["Cu", "4i", 0.2405, 0, 0.2285], ["Cu", "4i", 0.4274, 0, 0.5295], ["Se", "2a", 0, 0, 0], ["Se", "4i", 0.1348, 0, 0.4238], ["Se", "4i", 0.3018, 0, 0.105], ["Se", "4i", 0.3548, 0, 0.7777], ["Se", "4i", 0.392, 0, 0.3704]], "relaxed_in": "r²SCAN", "starting_structure": "a calculated one from the Materials Project", "slab": {"atoms": 114, "thickness_A": 20.2, "surface_cell": {"a": 8.2, "b": 16.48, "gamma": 90.0}}}, "ground_state": {"method": "r²SCAN", "program": "dft", "energy_above_hull_meV_per_atom": 6, "magnetic_order": "none"}, "run_times": {"this_property": ["The learned potential PET-OMat, first guess at the structure, which DFT may not use (19 atoms): 9 s on 4 vCPUs (Intel Xeon).", "The learned potential PET-OMat, screening and relaxations of candidate slabs, 3 runs (at most 128 atoms): from 60 s (1 face) to 11 min (16 faces) on 16 vCPUs, summing to 14 min.", "r²SCAN relaxation in a fixed cell, 2 runs (cell with vacuum): 90 s (38 atoms, 12 k-points, 6 steps) and 1.7 min (76 atoms, 6 k-points, 5 steps) on 16 vCPUs.", "r²SCAN single point, 5 runs: from 44 s (19 atoms, 70 k-points) to 5.6 min (76 atoms, 8 k-points, cell with vacuum) on 4 vCPUs, summing to 11 min.", "r²SCAN relaxation in a fixed cell, 8 runs (cell with vacuum): from 18 s (19 atoms, 18 k-points, 5 steps) to 2.1 min (114 atoms, 6 k-points, 5 steps) on 16 vCPUs, summing to 6.5 min.", "r²SCAN single point, 9 runs (cell with vacuum): from 16 s (38 atoms, 8 k-points) to 1.9 min (38 atoms, 28 k-points) on 16 vCPUs, summing to 9.1 min.", "r²SCAN single point, 6 runs (19 atoms, cell with vacuum): from 26 s (16 k-points) to 77 s (28 k-points) on 4 vCPUs (Intel Xeon), summing to 5.3 min.", "r²SCAN single point with band energies, 5 runs (cell with vacuum): from 77 s (38 atoms, 28 k-points, bands at 32 k-points) to 11 min (114 atoms, 8 k-points, bands at 17 k-points) on 16 vCPUs, summing to 20 min.", "r²SCAN single point with band energies, 2 runs (19 atoms, bands at 1 k-point): 58 s (40 k-points) and 66 s (54 k-points) on 4 vCPUs (Intel Xeon).", "HSE06 single point (19 atoms, 40 k-points): 22 s on 32 vCPUs (AMD EPYC).", "HSE06 single point, 5 runs (cell with vacuum): from 51 s (19 atoms, 16 k-points) to 3.6 min (38 atoms, 8 k-points) on 16 vCPUs (AMD EPYC), summing to 8.7 min.", "Together these used 18 vCPU-hours.", "These runs were for 5 cuts of its faces together."]}}